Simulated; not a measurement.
{"fragment": "Ni(iPr-dad)", "formula": "NiC8H16N2", "abbreviations": {"iPr-dad": "1,4-diisopropyl-1,4-diazabutadiene, C8H16N2"}, "face": "NiAl(110)", "about": "Part of a network of reactions for the thermal atomic layer deposition of NiAl on itself. The slab was cut from the crystal at rev-vdW-DF2's lattice (a = 2.881 Å), and is 6.2 Å thick, with its lowest 50% of atoms held and Al and Ni outermost. In rev-vdW-DF2 it had the lowest surface energy of 8 endings of 5 low-index faces that aren't polar, each in its smallest cell, at chemical potentials midway between those of the film's equilibria with its two neighbouring solids. In rev-vdW-DF2's tests of this slab with Cl, CO and an adatom, a finer k-mesh than the energies' moved an energy of adsorption by up to 0.02 eV (1.2%), a wider cell (where the site was the same) by 0.01 eV (1.1%), and more held layers by 0.04 eV (2.9%), where the percentages are of those energies' mean size.", "method": "Plane-wave PAW DFT. rev-vdW-DF2 made the structures and vibrations, from starts that learned potentials proposed, and r²SCAN+rVV10, optB88-vdW and RPBE are single points on those structures. optB88-vdW is close kin to rev-vdW-DF2, so their agreement shows little, and RPBE has no dispersion, so it binds large fragments too weakly. A star marks what is adsorbed. Each fragment is alone in its cell on a clean face, where a film that grows is crowded and rough. Energies are electronic, with no zero-point energy unless they say so. The slab is Al56Ni56, with its lowest 56 atoms held, in a cell of 1.64 nm² by 25 Å, with a dipole correction. Its k-mesh is 2×2 shifted for structures and 3×3 for energies, which are extrapolated from a Gaussian smearing of 0.2 eV. Each energy had a search for lower electronic states. rev-vdW-DF2's also tested for a magnet, and the other methods have spin only where it found one. Free molecules and solids were relaxed in rev-vdW-DF2 too, in cells and meshes of their own, and each method has one cutoff for them and the slab. Atoms count as bonded within 1.22 times the sum of their covalent radii plus 0.1 Å, and hollows of different stacking aren't told apart. Wavenumbers are with the slab held still, so by the reduced mass the stretch of a bond to one of its atoms is too low, by up to about half where that atom is much the lighter.", "search": "The learned potential PET-MAD relaxed 112 starts, which were made by docking it at random sites. It then tried 96 changes to the lowest. Another learned potential relaxed 144 more starts. DFT relaxed 4 of the proposed structures.", "known_errors": ["Against 9 binding energies of H, O and small molecules on Ru, Rh and Ir, derived from measurements, the mean absolute error was 0.33 eV (29% of the mean size) in rev-vdW-DF2, 0.49 (43%) in r²SCAN+rVV10, 0.33 (29%) in optB88-vdW and 0.29 (25%) in RPBE. In rev-vdW-DF2, all of them were too strong. RPBE's error is mostly that of NH₃ and two alkanes, which it binds too weakly or not at all. In rev-vdW-DF2, 7 differences between them of over 0.2 eV (0.61 on average) were 25% off, and 100% had the right sign. So rev-vdW-DF2 missed our pass mark (0.2 eV and 25%, with differences under 50% off and 85% right in sign). Trends between faces are barely tested. No measured case had a halogen, a precursor or a large ligand, or was on Mo or a compound.", "In all 26 whole reactions that were checked against tabulated enthalpies (of metal halides, carbonyls and RuO₄), all four methods put the way from the gaseous precursor to the film too far uphill, by a mean 1.6 to 1.9 eV a molecule (47% to 57% of the mean size). Their spread doesn't show this error, and how it's shared among the steps is unknown.", "A random 75 early fragments were searched again, about three times as hard and from another seed. In rev-vdW-DF2 that found a state over 0.1 eV lower (3% of a mean formation energy) in 6 of them, by at most 0.8 eV. The larger ones among them had had about 50 to 65 starts on PET-MAD, where later ones have 112."], "formation_energy_eV": {"reaction": "Ni(solid) + 8 CH4(g) + 2 NH3(g) → Ni(iPr-dad)* + 11 H2(g)", "rev-vdW-DF2": 6.85, "r²SCAN+rVV10": 7.89, "optB88-vdW": 6.59, "RPBE": 9.52, "range": "2.93 eV, 38% of their mean size (1.30 eV without RPBE)", "signs": "agree"}, "in_rev-vdW-DF2": {"bonded": "Ni to 2 Al and 2 Ni", "bonds_to_the_slab_Å": {"Ni1–Ni(s)": [2.41, 2.41], "Ni1–Al(s)": [2.58, 2.58]}, "own_bonds_Å": {"C2–C6": 1.53, "C6–C8": 1.53, "Ni1–N12": 1.95, "C6–N12": 1.48, "N12–C13": 1.31, "C13–C15": 1.42, "Ni1–N17": 1.95, "C15–N17": 1.31, "N17–C18": 1.48, "C18–C20": 1.53, "C18–C24": 1.53}, "bader_charge_e": -0.19, "bader_charges_e": {"Ni1": 0.06, "C2": 0.02, "C6": 0.32, "C8": 0.02, "N12": -1.06, "C13": 0.55, "C15": 0.55, "N17": -1.06, "C18": 0.32, "C20": 0.02, "C24": 0.02}, "work_function_eV": {"clean": 4.87, "with_it": 3.96}, "d_band_centre_of_the_bonded_atoms_when_clean_eV": -1.54, "largest_move_of_a_slab_atom_Å": 0.12, "wavenumbers_cm-1": "34 40 46 53 67 71 89 101 112 154 163 208 222 224 239 251 256 259 297 353 372 392 397 449 460 552 593 696 811 812 846 894 906 907 924 925 926 1000 1050 1096 1108 1111 1138 1147 1150 1243 1261 1322 1324 1329 1344 1345 1363 1364 1384 1427 1428 1430 1430 1438 1440 1450 1450 1464 1546 2898 2899 2931 2931 2935 2935 2999 2999 3001 3002 3004 3005 3008 3008 3037 3056", "poses_and_their_eV_above_it_on_the_structures_mesh": [["Ni to 2 Al and 2 Ni", 0.0], ["Ni to 2 Al and 1 Ni; C to 1 Ni; N to 1 Al", 0.03], ["Ni to 2 Al and 1 Ni; C to 1 Ni; N to 1 Al", 0.06], ["Ni to 2 Al and 1 Ni", 0.13]], "structure_Å": "Ni1 0.00 0.00 1.73; C2 1.99 2.98 3.77; H3 2.86 3.64 3.61; H4 1.79 2.93 4.85; H5 1.12 3.45 3.28; C6 2.27 1.60 3.17; H7 2.50 1.75 2.10; C8 3.46 0.90 3.81; H9 4.37 1.50 3.65; H10 3.62 -0.09 3.35; H11 3.32 0.76 4.89; N12 1.06 0.75 3.18; C13 0.57 0.42 4.36; H14 1.02 0.76 5.30; C15 -0.60 -0.39 4.36; H16 -1.06 -0.71 5.30; N17 -1.07 -0.74 3.18; C18 -2.28 -1.59 3.17; H19 -2.50 -1.76 2.10; C20 -2.02 -2.95 3.81; H21 -1.85 -2.87 4.89; H22 -1.15 -3.44 3.35; H23 -2.90 -3.60 3.65; C24 -3.48 -0.86 3.77; H25 -3.63 0.12 3.28; H26 -3.37 -0.70 4.85; H27 -4.39 -1.46 3.60; Al(s) -1.16 1.64 0.11; Al(s) 1.16 -1.65 0.11; Ni(s) -1.21 -0.86 -0.18; Ni(s) 1.21 0.85 -0.18"}, "run_times": ["a search for a fragment's poses with the learned potential PET-MAD (139 atoms): 1,928 s on 16 vCPUs (AMD EPYC).", "relaxations with a learned potential, and not DFT (139 atoms): 34 s on one shared H100.", "rev-vdW-DF2 relaxation of a slab, 5 runs (112 to 139 atoms): 39 to 902 s each on 16 vCPUs (AMD EPYC).", "rev-vdW-DF2 single point on a slab, with a search for lower electronic states, 4 runs (112 to 139 atoms): 30 to 906 s each on 16 vCPUs (AMD EPYC).", "r²SCAN+rVV10 single point on a slab, with a search for lower electronic states, 2 runs (112 to 139 atoms): 181 to 328 s each on 16 vCPUs (AMD EPYC).", "optB88-vdW single point on a slab, with a search for lower electronic states, 2 runs (112 to 139 atoms): 49 to 174 s each on 16 vCPUs (AMD EPYC, Intel Xeon).", "RPBE single point on a slab, with a search for lower electronic states, 2 runs (112 to 139 atoms): 39 to 94 s each on 16 vCPUs (AMD EPYC).", "rev-vdW-DF2 force constants of an adsorbate by finite differences in the DFT code, 5 runs (139 atoms): 1,263 to 1,901 s each on 16 vCPUs (AMD EPYC)."]}